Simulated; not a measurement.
{"material": "amorphous SiO₂/largely crystalline HfO₂ with an oxide layer of 50% Al and 50% W", "family": "dipole layers between amorphous silica and largely crystalline hafnia", "design": {"dopant": "Al", "codopant": "W", "share": 50}, "added_cations_1e14_per_cm2": {"Al": 3.63, "W": 3.63}, "method": "Learned potentials made this structure. NEP89 quenched the two films, and PET-MAD relaxed them, and then, with every mass set to 25 u, melted the middle of the stack at 5000 K, held it at 3200 K for 4.5 ps, cooled it to 1400 K in 9 ps and then to 100 K, and relaxed it. r²SCAN in our DFT code at 500 eV (PAW, Γ point, dipole correction) then relaxed it for up to 12 steps, towards 0.12 eV/Å. Atoms tagged 0 stayed where the potentials put them, and those tagged 2 moved as one body. The undoped stacks' and crystalline oxides' values were calculated beforehand in our DFT code, with the same PAW files. A threshold shift is the vacuum step of a blank, which is the same stack with a layer of HfO₂, less this stack's.", "check_against_measurements": {"summary": "This method missed its check against measured shifts twice. At first, against the stack with no layer, only three of La, Al, Y, Mg and Sc had the right sign, where four were asked. The blank was brought in after that, and Ti, Ta, Sr and three lanthanides were tried, the last with Y standing in for them in the melt. Differences between layers were then 0.32 V off (root mean square), where 0.25 was allowed and predicting no change gives 0.44. Against the blank, ten of the 11 shifts were too negative, and two of the three measured as positive weren't reproduced. The most negative shift was about twice the largest reported for it, and for the four new elements with negative measured shifts, differences were no better than predicting none. So the check supports a large change's direction, and not its size. Most measured doses are unknown, and two values are inferred from abstracts. The other elements, and the gap, thickness and energy, are unchecked.", "properties": {"threshold shift": {"bar": "missed, with differences between layers 0.32 V off, where 0.25 was allowed and predicting no change gives 0.44, and two of three measured positive shifts not reproduced", "least_change_taken_as_resolved": "0.75 V"}}}, "limits": "There is no silicon channel, gate metal or fixed charge, and the layer was put at the interface by hand. The potentials have no explicit long-range electrostatics. PET-MAD's energies favour large dipoles more than r²SCAN's do, so it probably exaggerates differences between layers. The slab's free faces can set its gap. The melt's height is fixed by an assumed volume for each oxide, which the added thickness mostly repeats.", "zero_of_the_shifts": "The blank only adds HfO₂ to HfO₂, which should shift nothing, yet its vacuum step lies 0.26 ± 0.05 V from that of the stack with no layer, for an unknown cause. So the zero of these shifts is unsure by about that much, and those from the blank were mostly more negative than the measured ones.", "cells": 124, "threshold_shift_V": {"mean": 0.095, "standard_error": 0.073}, "added_thickness_angstrom": {"mean": 3.168, "standard_error": 0.024}, "slab_gap_r2SCAN_plus_HSE06_opening_eV": {"mean": 4.0, "standard_error": 0.05}, "energy_per_cation_from_crystalline_oxide_eV": {"mean": 0.238, "standard_error": 0.032}, "single_cells_shifts_V": [-1.38, 1.13, 0.19, -0.1, 0.29, 0.57, 0.14, -0.79, 1.23, 1.0, -1.02, -1.26, 0.61, 0.56, 0.07, 0.65, -1.49, 0.44, 1.45, -0.24, 0.04, 0.04, 0.66, 1.27, -0.02, 0.53, 0.54, 0.88, 0.76, -0.29, 0.9, -0.82, -0.31, 0.28, 0.68, -0.26, -0.42, 0.92, 0.36, -0.31, -0.55, -0.32, 0.13, -0.57, 0.49, 0.19, 0.32, 1.44, 1.82, -0.3, -0.84, 0.11, -1.27, 1.57, 0.58, -1.76, -0.75, -0.37, 0.11, 0.16, -0.71, 0.55, 0.26, 0.18, -1.12, 1.29, 0.25, 0.55, -0.55, 0.79, 0.84, 1.5, 0.15, -0.04, -1.36, -0.31, -0.5, -0.64, -0.46, -0.6, 1.09, 0.1, -1.15, 0.57, 0.21, -2.16, -0.15, 0.18, 0.31, 0.48, -0.12, 1.6, 0.08, -0.8, 0.01, 0.67, -1.71, -0.38, 0.3, -0.24, 0.46, -0.53, 0.98, 0.81, 0.3, 0.43, -0.5, 1.86, -1.9, -0.24, 0.89, 0.65, 0.47, -1.0, -0.93, 1.09, 0.02, -0.17, 0.89, -0.67, -0.25, 0.82, 0.99, 0.7], "report": "Means over 124 cells, each ± its standard error. Learned potentials melted, quenched and relaxed them, and r²SCAN relaxed their middles further.\nLeft out: 3 because the gap was under 0.2 eV; 1 because an atom of the melt reached an outer face.\nThreshold shift from the blank: +0.10 ± 0.07 V. Single cells scatter by 0.81 V, with quartiles of −0.39, +0.16 and +0.65 V.\nThat is a dipole of +0.03 ± 0.03 D for each added cation, counted positive where the hafnia's side is positive.\nFrom the stack with no layer, the shift would be +0.36 ± 0.08 V. The check against measurements didn't settle which zero is better.\nFormal ionic charges on the same atoms, with no electronic screening, would give +0.61 ± 0.37 V from the blank.\nIn 4 of the cells, HSE06 at fixed atoms moves the shift by +0.00 ± 0.05 V. That isn't included.\nMeasured with Al alone, in other stacks: +40 mV for each 10¹⁴/cm² (Suarez-Segovia et al., IEEE Electron Device Letters), and +0.12 V for 0.56 nm of its oxide (Zheng et al., IEEE Transactions on Electron Devices, 2022).\nNo measured shift was compared for W.\nAl: effective coordination number 4.2, with Al–O bonds of 1.79 Å. Of its oxygens, 27% also bind Si and 48% Hf. Its depths have a standard deviation of 2.1 Å.\nW: effective coordination number 4.4, with W–O bonds of 1.82 Å. Of its oxygens, 14% also bind Si and 52% Hf. Its depths have a standard deviation of 1.5 Å.\nAgainst the stack with no layer, Si–O–Si bridges change by +0.1 ± 0.2 a cell, and oxygens on just one Si by −0.2 ± 0.4. Against the blank, whose HfO₂ itself opens about two bridges, they change by +2.1 ± 0.2 and −4.2 ± 0.4.\nThickness added to the stack with no layer: +3.17 ± 0.02 Å. The melt was held 3.03 Å taller, by an assumed 41.8 Å³ for each added cation with its oxygen, so this thickness mostly repeats an input.\nGap of the whole slab: 4.00 ± 0.05 eV, against 5.09 in the blank. It is r²SCAN's mean of 2.91 eV, plus the 1.09 eV that HSE06 adds in 4 of the cells.\nIn r²SCAN the highest filled state lies 95% on O, with 30% in the two unmelted outer layers. In r²SCAN the lowest empty state lies 56% on W, 39% on O, with 0% in the two unmelted outer layers. A state's shares are as our DFT code divides it among the atoms, and another division would give other shares.\nEnergy to take in a cation from Al₂O₃ (space group 167, relaxed in r²SCAN in VASP) and WO₃ (space group 14, relaxed in r²SCAN in VASP): +0.24 ± 0.03 eV. It includes what the fast quench leaves in the glass.\nr²SCAN's root mean square force on the melted atoms was 0.19 eV/Å before it relaxed them. The largest force left in a cell has a median of 0.10 eV/Å, and is at most 1.58.", "run_times": ["melt and quench of 2 cells with the learned potential PET-MAD, 64 runs (170 atoms): 2,884 to 5,459 s each on 4 vCPUs (AMD EPYC).", "r²SCAN relaxation in our DFT code, 127 runs (170 atoms): 126 to 1,342 s each on 16 vCPUs (AMD EPYC, Intel Xeon).", "HSE06 single point in our DFT code, 4 runs (170 atoms): 478 to 1,537 s each on 16 vCPUs (AMD EPYC, Intel Xeon)."]}